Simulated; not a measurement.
{"material": "amorphous SiO₂ on GaSb", "family": "amorphous insulators on silicon, germanium and other cubic channels", "design": {"channel": "GaSb", "host": "Si", "guest": null, "share": 0.4, "nitrogen": 0}, "what": "one periodic stack of amorphous SiO₂ and GaSb(001), with two interfaces", "formula": "Ga48O128Sb40Si58", "method": "A stack is periodic, with two abrupt interfaces on GaSb(001), and has no native oxide, interlayer, hydrogen or fixed charge. Both of the channel's faces end in Ga. The insulator has just enough extra anions to take the electrons of the faces' cut bonds. The insulator was melted and quenched between the faces by the learned potential PET-MAD, with every mass set to 25 u, under restraints that keep the channel whole, its back bonds free of anions, the anions apart and the film unpolarised. Then r²SCAN relaxed it for up to about eight steps at one k-point, with the channel's inner planes held, and lined up the two sides by the potentials at their atoms. The insulator's edges are medians over 6 cells of the glass alone, which PET-MAD quenched and r²SCAN relaxed. They are from PBE0 with 1/ε∞ of exact exchange, in one snapshot of PET-MAD's zero-point and 300 K vibrations. The channel's edges are HSE06's at r²SCAN's lattice, with the valence edge raised as spin–orbit coupling raises r²SCAN's. The code is our DFT code, but for the channel's lattice and spin–orbit shift and the glass's ε∞, which are VASP's.", "check_against_measurements": {"summary": "This method failed its check, against internal photoemission from one group on 12 channels and photoemission from seven groups on silicon. Between channels, a change in the insulator's conduction edge over the channel's valence edge was 0.68 eV off (root mean square), where 0.5 was allowed and predicting no change gives 0.70. A change of insulator was 0.69 eV off for electrons, against 0.64, and 0.87 for holes, against 0.92. Without silica, both were about twice as far off as predicting no change. Against internal photoemission, the conduction edges of insulators other than silica lay 0.5 eV too low on silicon, on average, and 0.5 eV too high on germanium. Barriers for holes were 0.7 eV too high on average, and Al₂O₃'s and HfO₂'s on silicon 0.9 to 2.3 eV too high. Nine of the alloy channels weren't compared, SiGe among them. The channel's gap, which the barrier for electrons subtracts, is unchecked, as are the density, the permittivity and the bonds.", "properties": {}}, "caveats": ["The potential feels no long-range field, and it sets where the ions near the interface end up, and so the interface's dipole. Melting eight pairs again in r²SCAN moved their mean barriers by up to 0.7 eV, and the standard errors leave that out.", "A stack has a gap if r²SCAN gives it over 0.3 eV at its one k-point. The others are averaged in, and the mean is unsound if they are the majority.", "By our own rule, a cell is partly crystallised if its cations' strongest Bragg peak is over half a perfect crystal's. Glassy ones have 0.15 to 0.4 of it, and some lie between.", "The hybrid's gaps of these glasses can miss those of real films by about 2 eV either way. Silica's is 9.9 eV against a measured 8.9 (Afanas'ev and Stesmans, 2000)."], "this_stack": {"electron_barrier_ev": 4.44, "hole_barrier_ev": 4.873, "r2scan_gap_at_one_k_point_ev": 0.101}, "mean_of_all_stacks": {"electron_barrier_ev": 3.884, "hole_barrier_ev": 5.429, "percent_with_a_gap": 70.0}, "partly_crystallised": false, "strongest_bragg_peak_of_the_cations": 0.185, "mean_atom_of_the_channel_faces": {"bonds_to_insulator_anions": 1.75, "bonds_to_insulator_cations": 0.0, "bonds_along_the_face": 0.125, "share_with_under_four_bonds": 0.25}, "largest_force_left_ev_angstrom": 0.046, "quench_ps": 13.8, "structure_from_learned_potential": {"lattice_angstrom": [[12.272, 0.0, 0.0], [0.0, 12.272, 0.0], [0.0, 0.0, 34.071]], "sites_fractional": [["Ga", 0.9926, 0.9779, 0.4334], ["Ga", 0.2412, 0.2704, 0.4531], ["Ga", 0.012, 0.5215, 0.4522], ["Ga", 0.2603, 0.7668, 0.4536], ["Ga", 0.4439, 0.9832, 0.4555], ["Ga", 0.8097, 0.2131, 0.4565], ["Ga", 0.5716, 0.5468, 0.4497], ["Ga", 0.73, 0.7647, 0.4465], ["Sb", 0.1195, 0.3847, 0.4057], ["Sb", 0.3581, 0.1305, 0.4089], ["Sb", 0.1355, 0.8594, 0.3996], ["Sb", 0.3879, 0.6274, 0.4115], ["Sb", 0.6466, 0.3653, 0.413], ["Sb", 0.8856, 0.1241, 0.3941], ["Sb", 0.6036, 0.89, 0.4052], ["Sb", 0.8717, 0.6339, 0.4081], ["Ga", 0.0075, 0.2603, 0.3571], ["Ga", 0.2513, 0.0015, 0.3598], ["Ga", 0.9975, 0.7433, 0.3589], ["Ga", 0.2565, 0.5073, 0.3626], ["Ga", 0.5047, 0.255, 0.3652], ["Ga", 0.742, 0.9981, 0.3591], ["Ga", 0.4984, 0.7499, 0.3607], ["Ga", 0.7507, 0.4954, 0.3632], ["Sb", 0.125, 0.125, 0.3152], ["Sb", 0.375, 0.375, 0.3152], ["Sb", 0.125, 0.625, 0.3152], ["Sb", 0.375, 0.875, 0.3152], ["Sb", 0.625, 0.125, 0.3152], ["Sb", 0.875, 0.375, 0.3152], ["Sb", 0.625, 0.625, 0.3152], ["Sb", 0.875, 0.875, 0.3152], ["Ga", 0.0, 0.0, 0.2701], ["Ga", 0.25, 0.25, 0.2701], ["Ga", 0.0, 0.5, 0.2701], ["Ga", 0.25, 0.75, 0.2701], ["Ga", 0.5, 0.0, 0.2701], ["Ga", 0.75, 0.25, 0.2701], ["Ga", 0.5, 0.5, 0.2701], ["Ga", 0.75, 0.75, 0.2701], ["Sb", 0.125, 0.375, 0.2251], ["Sb", 0.375, 0.125, 0.2251], ["Sb", 0.125, 0.875, 0.2251], ["Sb", 0.375, 0.625, 0.2251], ["Sb", 0.625, 0.375, 0.2251], ["Sb", 0.875, 0.125, 0.2251], ["Sb", 0.625, 0.875, 0.2251], ["Sb", 0.875, 0.625, 0.2251], ["Ga", 0.0, 0.25, 0.1801], ["Ga", 0.25, 0.0, 0.1801], ["Ga", 0.0, 0.75, 0.1801], ["Ga", 0.25, 0.5, 0.1801], ["Ga", 0.5, 0.25, 0.1801], ["Ga", 0.75, 0.0, 0.1801], ["Ga", 0.5, 0.75, 0.1801], ["Ga", 0.75, 0.5, 0.1801], ["Sb", 0.125, 0.125, 0.1351], ["Sb", 0.375, 0.375, 0.1351], ["Sb", 0.125, 0.625, 0.1351], ["Sb", 0.375, 0.875, 0.1351], ["Sb", 0.625, 0.125, 0.1351], ["Sb", 0.875, 0.375, 0.1351], ["Sb", 0.625, 0.625, 0.1351], ["Sb", 0.875, 0.875, 0.1351], ["Ga", 0.004, 0.9965, 0.0908], ["Ga", 0.2466, 0.2538, 0.0897], ["Ga", 0.0, 0.5077, 0.0868], ["Ga", 0.2516, 0.7475, 0.0893], ["Ga", 0.5074, 0.9906, 0.091], ["Ga", 0.7489, 0.2499, 0.0902], ["Ga", 0.5126, 0.4885, 0.089], ["Ga", 0.7615, 0.735, 0.0902], ["Sb", 0.1324, 0.3869, 0.0437], ["Sb", 0.3783, 0.1209, 0.052], ["Sb", 0.1274, 0.8774, 0.0442], ["Sb", 0.3854, 0.6211, 0.0495], ["Sb", 0.6242, 0.3575, 0.0412], ["Sb", 0.895, 0.1393, 0.0492], ["Sb", 0.6272, 0.8525, 0.0491], ["Sb", 0.8808, 0.6302, 0.0378], ["Ga", 0.9585, 0.3214, 0.0028], ["Ga", 0.2325, 0.0365, 0.0061], ["Ga", 0.0098, 0.7915, 0.9869], ["Ga", 0.2947, 0.4827, 0.0], ["Ga", 0.4547, 0.2493, 0.9976], ["Ga", 0.7408, 0.0143, 0.0245], ["Ga", 0.4933, 0.7408, 0.9987], ["Ga", 0.7885, 0.4504, 0.0012], ["O", 0.1009, 0.6923, 0.7036], ["Si", 0.3436, 0.8844, 0.95], ["Si", 0.9223, 0.6833, 0.8441], ["Si", 0.5852, 0.3992, 0.5306], ["Si", 0.1247, 0.6406, 0.5261], ["O", 0.5, 0.3022, 0.517], ["O", 0.747, 0.5593, 0.6955], ["Si", 0.8302, 0.8056, 0.6396], ["Si", 0.6995, 0.0601, 0.7407], ["O", 0.4964, 0.0513, 0.6522], ["O", 0.9237, 0.9771, 0.5261], ["Si", 0.1265, 0.1815, 0.948], ["Si", 0.3401, 0.5592, 0.5584], ["Si", 0.2299, 0.2602, 0.7801], ["O", 0.6842, 0.8631, 0.8631], ["O", 0.0413, 0.6971, 0.5573], ["Si", 0.7922, 0.4547, 0.7195], ["O", 0.4938, 0.78, 0.6055], ["O", 0.0337, 0.2871, 0.9483], ["O", 0.4601, 0.0598, 0.7288], ["O", 0.3229, 0.8949, 0.4805], ["O", 0.6527, 0.6561, 0.469], ["Si", 0.7083, 0.1308, 0.5791], ["O", 0.0455, 0.2597, 0.7007], ["O", 0.9542, 0.6677, 0.8896], ["Si", 0.6234, 0.2881, 0.7411], ["Si", 0.2997, 0.9194, 0.7989], ["Si", 0.0244, 0.281, 0.8313], ["Si", 0.2758, 0.657, 0.9244], ["O", 0.458, 0.8749, 0.6935], ["O", 0.3596, 0.0906, 0.8839], ["O", 0.9181, 0.9959, 0.8836], ["O", 0.4342, 0.1617, 0.9549], ["Si", 0.3647, 0.19, 0.9158], ["Si", 0.2686, 0.9238, 0.5252], ["O", 0.7179, 0.7885, 0.6134], ["O", 0.8741, 0.8998, 0.4559], ["Si", 0.5116, 0.6242, 0.9132], ["O", 0.66, 0.0765, 0.987], ["O", 0.0052, 0.5297, 0.6039], ["O", 0.7915, 0.6972, 0.841], ["Si", 0.8995, 0.0542, 0.6327], ["O", 0.1377, 0.2371, 0.8131], ["Si", 0.5152, 0.9929, 0.6931], ["O", 0.2392, 0.2192, 0.575], ["O", 0.4592, 0.7073, 0.7424], ["Si", 0.4434, 0.7817, 0.5611], ["O", 0.1421, 0.8808, 0.6592], ["O", 0.1458, 0.1559, 0.9938], ["Si", 0.6678, 0.7368, 0.8501], ["Si", 0.9859, 0.4029, 0.5916], ["Si", 0.9505, 0.0076, 0.9295], ["O", 0.6024, 0.7058, 0.6701], ["Si", 0.6081, 0.9481, 0.524], ["O", 0.5397, 0.6652, 0.957], ["O", 0.6168, 0.0607, 0.7788], ["O", 0.6242, 0.1794, 0.6116], ["O", 0.9288, 0.7351, 0.6204], ["O", 0.5367, 0.018, 0.4939], ["O", 0.8559, 0.3645, 0.6928], ["O", 0.8501, 0.0727, 0.9509], ["O", 0.3273, 0.8457, 0.5575], ["Si", 0.1424, 0.6286, 0.7427], ["O", 0.994, 0.7841, 0.8267], ["Si", 0.5214, 0.5008, 0.6095], ["O", 0.9753, 0.3295, 0.6309], ["Si", 0.0469, 0.6179, 0.9181], ["O", 0.6452, 0.9932, 0.7039], ["Si", 0.4522, 0.3491, 0.7978], ["O", 0.0647, 0.5304, 0.7562], ["O", 0.3035, 0.0477, 0.5349], ["Si", 0.414, 0.974, 0.8725], ["O", 0.3458, 0.8912, 0.8431], ["Si", 0.7369, 0.3518, 0.9208], ["Si", 0.4132, 0.3925, 0.4989], ["O", 0.6071, 0.6695, 0.8843], ["O", 0.3527, 0.4056, 0.6957], ["O", 0.0603, 0.5482, 0.5006], ["O", 0.5183, 0.486, 0.4989], ["O", 0.874, 0.3024, 0.4928], ["O", 0.1662, 0.6353, 0.898], ["O", 0.2761, 0.5634, 0.957], ["Si", 0.9897, 0.3689, 0.9114], ["Si", 0.14, 0.2458, 0.5446], ["Si", 0.6599, 0.9916, 0.8672], ["O", 0.7366, 0.2289, 0.5491], ["Si", 0.4601, 0.3537, 0.6751], ["O", 0.0637, 0.136, 0.5439], ["Si", 0.9403, 0.9912, 0.7613], ["O", 0.7087, 0.4123, 0.5177], ["Si", 0.4987, 0.1564, 0.6241], ["O", 0.0438, 0.6702, 0.9612], ["Si", 0.7067, 0.6852, 0.6989], ["O", 0.3167, 0.8557, 0.7567], ["Si", 0.1059, 0.1494, 0.7165], ["O", 0.8618, 0.3487, 0.9037], ["Si", 0.0465, 0.0257, 0.5183], ["O", 0.2651, 0.7789, 0.9431], ["O", 0.557, 0.2813, 0.782], ["O", 0.3598, 0.3666, 0.4581], ["O", 0.2615, 0.5733, 0.7354], ["O", 0.6664, 0.036, 0.9119], ["O", 0.4856, 0.4073, 0.8382], ["O", 0.8568, 0.934, 0.6454], ["O", 0.5335, 0.0039, 0.8535], ["O", 0.0585, 0.0839, 0.928], ["O", 0.9374, 0.006, 0.8081], ["Si", 0.0286, 0.6615, 0.6034], ["O", 0.721, 0.8933, 0.5055], ["O", 0.5275, 0.4497, 0.6528], ["Si", 0.3799, 0.7958, 0.7199], ["O", 0.2196, 0.3766, 0.7579], ["O", 0.6719, 0.7254, 0.7422], ["Si", 0.1702, 0.7542, 0.6693], ["O", 0.1671, 0.9156, 0.8042], ["O", 0.824, 0.0935, 0.5968], ["O", 0.8907, 0.1537, 0.665], ["O", 0.3932, 0.5284, 0.6007], ["O", 0.214, 0.5915, 0.5571], ["O", 0.732, 0.4515, 0.9514], ["O", 0.3834, 0.3726, 0.9895], ["O", 0.8739, 0.3924, 0.5661], ["Si", 0.8846, 0.0657, 0.8451], ["O", 0.3499, 0.2635, 0.8005], ["O", 0.2351, 0.2189, 0.925], ["O", 0.2651, 0.9872, 0.9576], ["O", 0.1364, 0.9287, 0.5279], ["O", 0.1381, 0.6879, 0.6294], ["O", 0.9762, 0.3693, 0.8006], ["O", 0.5911, 0.7184, 0.8114], ["Si", 0.9657, 0.4925, 0.7839], ["O", 0.4281, 0.1212, 0.5867], ["O", 0.157, 0.0833, 0.6801], ["O", 0.5649, 0.4163, 0.5764], ["O", 0.1435, 0.7178, 0.7776], ["O", 0.1861, 0.2701, 0.5017], ["O", 0.0565, 0.338, 0.8727], ["O", 0.8156, 0.002, 0.7467], ["O", 0.416, 0.8635, 0.989], ["O", 0.0573, 0.0567, 0.4724], ["O", 0.3781, 0.029, 0.794], ["Si", 0.0754, 0.8237, 0.7919], ["O", 0.5071, 0.4925, 0.9105], ["O", 0.9995, 0.8734, 0.7565], ["O", 0.0187, 0.4891, 0.9255], ["O", 0.7779, 0.0875, 0.4829], ["O", 0.6441, 0.3518, 0.8869], ["O", 0.2076, 0.1716, 0.7458], ["O", 0.1851, 0.7219, 0.4962], ["O", 0.4268, 0.2943, 0.8968], ["O", 0.6034, 0.6023, 0.6042], ["O", 0.4355, 0.2604, 0.6427], ["Si", 0.9394, 0.2773, 0.6725], ["O", 0.2946, 0.7509, 0.6869], ["O", 0.027, 0.0355, 0.6216], ["O", 0.389, 0.6601, 0.8994], ["O", 0.6492, 0.0266, 0.5591], ["O", 0.5352, 0.2917, 0.7063], ["O", 0.9346, 0.1886, 0.8425], ["Si", 0.8071, 0.3308, 0.5323], ["O", 0.0135, 0.0815, 0.7398], ["O", 0.4245, 0.9049, 0.9128], ["O", 0.7098, 0.1903, 0.7328], ["Si", 0.8265, 0.9695, 0.4933], ["O", 0.8626, 0.5009, 0.7554], ["Si", 0.6045, 0.7238, 0.623], ["O", 0.417, 0.6605, 0.5436], ["Si", 0.7213, 0.1057, 0.9465], ["Si", 0.3009, 0.1039, 0.5784], ["Si", 0.5148, 0.3853, 0.8838], ["O", 0.0791, 0.3506, 0.5637], ["Si", 0.3133, 0.4525, 0.7384], ["O", 0.4186, 0.4461, 0.7673], ["Si", 0.4946, 0.012, 0.7718], ["O", 0.3388, 0.4494, 0.5316], ["O", 0.9542, 0.5726, 0.8209], ["Si", 0.5633, 0.7562, 0.7672], ["O", 0.5369, 0.8423, 0.5361], ["O", 0.2404, 0.0274, 0.6112], ["Si", 0.1424, 0.0049, 0.6425], ["O", 0.8067, 0.7593, 0.6833], ["O", 0.6892, 0.4, 0.7406], ["O", 0.7177, 0.2361, 0.9429], ["O", 0.9657, 0.895, 0.9524], ["O", 0.5296, 0.8835, 0.7717], ["O", 0.7518, 0.0634, 0.8438]]}, "structure_after_r2scan": {"lattice_angstrom": [[12.272, 0.0, 0.0], [0.0, 12.272, 0.0], [0.0, 0.0, 34.071]], "sites_fractional": [["Ga", 0.9851, 0.9694, 0.4333], ["Ga", 0.2424, 0.2726, 0.4528], ["Ga", 0.0136, 0.5238, 0.4509], ["Ga", 0.2631, 0.7664, 0.4539], ["Ga", 0.4467, 0.9836, 0.4555], ["Ga", 0.8175, 0.2036, 0.4585], ["Ga", 0.5779, 0.5512, 0.4493], ["Ga", 0.7408, 0.767, 0.4448], ["Sb", 0.1199, 0.3853, 0.4055], ["Sb", 0.359, 0.1308, 0.4096], ["Sb", 0.1352, 0.8586, 0.4002], ["Sb", 0.3902, 0.6282, 0.4122], ["Sb", 0.648, 0.3668, 0.4131], ["Sb", 0.8832, 0.1207, 0.3938], ["Sb", 0.6033, 0.8878, 0.4059], ["Sb", 0.8741, 0.6323, 0.4064], ["Ga", 0.0072, 0.2593, 0.3576], ["Ga", 0.2518, 0.0022, 0.3604], ["Ga", 0.9993, 0.7437, 0.3584], ["Ga", 0.2583, 0.5078, 0.3629], ["Ga", 0.5055, 0.2557, 0.3658], ["Ga", 0.7384, 0.9957, 0.3592], ["Ga", 0.4984, 0.7495, 0.3607], ["Ga", 0.7499, 0.4939, 0.3624], ["Sb", 0.125, 0.125, 0.3152], ["Sb", 0.375, 0.375, 0.3152], ["Sb", 0.125, 0.625, 0.3152], ["Sb", 0.375, 0.875, 0.3152], ["Sb", 0.625, 0.125, 0.3152], ["Sb", 0.875, 0.375, 0.3152], ["Sb", 0.625, 0.625, 0.3152], ["Sb", 0.875, 0.875, 0.3152], ["Ga", 0.0, 0.0, 0.2701], ["Ga", 0.25, 0.25, 0.2701], ["Ga", 0.0, 0.5, 0.2701], ["Ga", 0.25, 0.75, 0.2701], ["Ga", 0.5, 0.0, 0.2701], ["Ga", 0.75, 0.25, 0.2701], ["Ga", 0.5, 0.5, 0.2701], ["Ga", 0.75, 0.75, 0.2701], ["Sb", 0.125, 0.375, 0.2251], ["Sb", 0.375, 0.125, 0.2251], ["Sb", 0.125, 0.875, 0.2251], ["Sb", 0.375, 0.625, 0.2251], ["Sb", 0.625, 0.375, 0.2251], ["Sb", 0.875, 0.125, 0.2251], ["Sb", 0.625, 0.875, 0.2251], ["Sb", 0.875, 0.625, 0.2251], ["Ga", 0.0, 0.25, 0.1801], ["Ga", 0.25, 0.0, 0.1801], ["Ga", 0.0, 0.75, 0.1801], ["Ga", 0.25, 0.5, 0.1801], ["Ga", 0.5, 0.25, 0.1801], ["Ga", 0.75, 0.0, 0.1801], ["Ga", 0.5, 0.75, 0.1801], ["Ga", 0.75, 0.5, 0.1801], ["Sb", 0.125, 0.125, 0.1351], ["Sb", 0.375, 0.375, 0.1351], ["Sb", 0.125, 0.625, 0.1351], ["Sb", 0.375, 0.875, 0.1351], ["Sb", 0.625, 0.125, 0.1351], ["Sb", 0.875, 0.375, 0.1351], ["Sb", 0.625, 0.625, 0.1351], ["Sb", 0.875, 0.875, 0.1351], ["Ga", 0.0039, 0.9969, 0.0904], ["Ga", 0.2486, 0.2522, 0.09], ["Ga", 0.9988, 0.5078, 0.0872], ["Ga", 0.2516, 0.7472, 0.0891], ["Ga", 0.5084, 0.9895, 0.0909], ["Ga", 0.7504, 0.2476, 0.0896], ["Ga", 0.5124, 0.4881, 0.0892], ["Ga", 0.7633, 0.733, 0.0905], ["Sb", 0.1339, 0.3864, 0.0434], ["Sb", 0.3802, 0.1211, 0.0508], ["Sb", 0.129, 0.879, 0.0435], ["Sb", 0.3839, 0.619, 0.0491], ["Sb", 0.6241, 0.3577, 0.0402], ["Sb", 0.8966, 0.1382, 0.0467], ["Sb", 0.6275, 0.8498, 0.0479], ["Sb", 0.8811, 0.6308, 0.0361], ["Ga", 0.958, 0.3225, 0.003], ["Ga", 0.2332, 0.0374, 0.0052], ["Ga", 0.013, 0.7993, 0.9851], ["Ga", 0.2941, 0.4817, 0.9987], ["Ga", 0.4567, 0.2501, 0.9962], ["Ga", 0.7419, 0.012, 0.0236], ["Ga", 0.4915, 0.7395, 0.9983], ["Ga", 0.7889, 0.4507, 0.0001], ["O", 0.0912, 0.6946, 0.7022], ["Si", 0.3406, 0.8823, 0.9496], ["Si", 0.9141, 0.6812, 0.843], ["Si", 0.5863, 0.4022, 0.53], ["Si", 0.1235, 0.6438, 0.5259], ["O", 0.4994, 0.3068, 0.5166], ["O", 0.7472, 0.5636, 0.6954], ["Si", 0.8241, 0.8093, 0.6388], ["Si", 0.6917, 0.0584, 0.7396], ["O", 0.4846, 0.0564, 0.6529], ["O", 0.9219, 0.9715, 0.5277], ["Si", 0.1285, 0.1856, 0.9469], ["Si", 0.3367, 0.5615, 0.5575], ["Si", 0.2228, 0.2585, 0.7797], ["O", 0.6812, 0.8587, 0.8611], ["O", 0.0381, 0.7002, 0.5563], ["Si", 0.7842, 0.455, 0.719], ["O", 0.4872, 0.7828, 0.6061], ["O", 0.0375, 0.2917, 0.948], ["O", 0.4529, 0.06, 0.7294], ["O", 0.3235, 0.896, 0.4799], ["O", 0.6618, 0.659, 0.4677], ["Si", 0.7001, 0.1327, 0.58], ["O", 0.0435, 0.2596, 0.7006], ["O", 0.9459, 0.6684, 0.8885], ["Si", 0.6118, 0.2857, 0.7375], ["Si", 0.2928, 0.9165, 0.799], ["Si", 0.019, 0.2815, 0.831], ["Si", 0.2684, 0.6562, 0.9236], ["O", 0.4473, 0.8768, 0.6928], ["O", 0.3581, 0.0873, 0.8834], ["O", 0.9202, 0.9971, 0.8816], ["O", 0.4339, 0.161, 0.954], ["Si", 0.3657, 0.1883, 0.9146], ["Si", 0.2659, 0.9255, 0.5239], ["O", 0.7109, 0.7923, 0.613], ["O", 0.8667, 0.8883, 0.458], ["Si", 0.5031, 0.6212, 0.912], ["O", 0.662, 0.0708, 0.9854], ["O", 0.9976, 0.5325, 0.6019], ["O", 0.7829, 0.6895, 0.8394], ["Si", 0.894, 0.0585, 0.6325], ["O", 0.1316, 0.2356, 0.8129], ["Si", 0.5053, 0.9944, 0.6931], ["O", 0.2354, 0.2208, 0.5733], ["O", 0.4532, 0.7068, 0.7409], ["Si", 0.4372, 0.7851, 0.5616], ["O", 0.1358, 0.883, 0.6579], ["O", 0.1483, 0.158, 0.9925], ["Si", 0.6606, 0.7324, 0.8489], ["Si", 0.9817, 0.404, 0.5916], ["Si", 0.951, 0.0151, 0.9274], ["O", 0.5981, 0.7073, 0.67], ["Si", 0.6045, 0.9489, 0.5254], ["O", 0.5293, 0.6609, 0.956], ["O", 0.6111, 0.0582, 0.7782], ["O", 0.616, 0.1816, 0.6124], ["O", 0.9214, 0.7384, 0.6188], ["O", 0.5385, 0.0201, 0.4939], ["O", 0.8548, 0.3678, 0.6932], ["O", 0.8503, 0.0836, 0.947], ["O", 0.3216, 0.8495, 0.5575], ["Si", 0.1294, 0.627, 0.7411], ["O", 0.9825, 0.7839, 0.8254], ["Si", 0.5184, 0.5015, 0.6089], ["O", 0.9758, 0.3339, 0.6316], ["Si", 0.039, 0.6199, 0.9171], ["O", 0.6358, 0.991, 0.7032], ["Si", 0.4453, 0.3491, 0.7959], ["O", 0.0469, 0.5302, 0.7522], ["O", 0.2996, 0.0501, 0.533], ["Si", 0.4111, 0.9702, 0.8722], ["O", 0.3408, 0.8884, 0.8429], ["Si", 0.7323, 0.3507, 0.9203], ["Si", 0.4154, 0.3977, 0.4975], ["O", 0.5987, 0.6679, 0.8833], ["O", 0.3425, 0.4065, 0.6939], ["O", 0.0611, 0.5536, 0.4988], ["O", 0.5213, 0.4899, 0.4982], ["O", 0.8743, 0.2944, 0.4952], ["O", 0.1586, 0.6363, 0.8972], ["O", 0.2667, 0.5633, 0.9565], ["Si", 0.9863, 0.3696, 0.9115], ["Si", 0.1353, 0.2481, 0.5435], ["Si", 0.6576, 0.9873, 0.8659], ["O", 0.7253, 0.2292, 0.5488], ["Si", 0.4493, 0.3541, 0.6731], ["O", 0.0598, 0.1372, 0.5426], ["Si", 0.9347, 0.9905, 0.7592], ["O", 0.71, 0.4121, 0.5167], ["Si", 0.4893, 0.1585, 0.6236], ["O", 0.0349, 0.675, 0.9597], ["Si", 0.7033, 0.6881, 0.6986], ["O", 0.309, 0.8529, 0.7566], ["Si", 0.1033, 0.1477, 0.7151], ["O", 0.8589, 0.3437, 0.905], ["Si", 0.0414, 0.0257, 0.5179], ["O", 0.2601, 0.7782, 0.9424], ["O", 0.5486, 0.2811, 0.7789], ["O", 0.3625, 0.3675, 0.457], ["O", 0.2481, 0.5705, 0.734], ["O", 0.6662, 0.0309, 0.9106], ["O", 0.483, 0.4066, 0.8359], ["O", 0.8507, 0.9379, 0.6444], ["O", 0.5304, 0.9993, 0.8526], ["O", 0.0593, 0.0908, 0.9257], ["O", 0.9357, 0.0111, 0.8056], ["Si", 0.0217, 0.6643, 0.6021], ["O", 0.7173, 0.8911, 0.509], ["O", 0.5214, 0.4496, 0.6522], ["Si", 0.3719, 0.7955, 0.7194], ["O", 0.2101, 0.3736, 0.7566], ["O", 0.6665, 0.728, 0.7417], ["Si", 0.1624, 0.7561, 0.6684], ["O", 0.1602, 0.9107, 0.8039], ["O", 0.818, 0.0989, 0.5967], ["O", 0.8859, 0.1584, 0.6644], ["O", 0.3903, 0.5262, 0.599], ["O", 0.2102, 0.5923, 0.5573], ["O", 0.7267, 0.4495, 0.9512], ["O", 0.383, 0.3724, 0.9876], ["O", 0.8677, 0.3874, 0.5677], ["Si", 0.882, 0.0659, 0.8435], ["O", 0.3432, 0.2637, 0.7995], ["O", 0.2373, 0.2214, 0.9236], ["O", 0.2642, 0.9868, 0.9568], ["O", 0.1337, 0.9306, 0.5255], ["O", 0.1307, 0.6897, 0.6284], ["O", 0.9726, 0.3684, 0.7996], ["O", 0.583, 0.7149, 0.8104], ["Si", 0.9553, 0.4906, 0.7831], ["O", 0.423, 0.1193, 0.5857], ["O", 0.1576, 0.0863, 0.6781], ["O", 0.5672, 0.4197, 0.5758], ["O", 0.1316, 0.7138, 0.7767], ["O", 0.1805, 0.2743, 0.5005], ["O", 0.051, 0.3402, 0.872], ["O", 0.8095, 0.0027, 0.745], ["O", 0.4121, 0.8605, 0.9886], ["O", 0.0413, 0.0563, 0.4718], ["O", 0.3706, 0.0265, 0.7939], ["Si", 0.0664, 0.8214, 0.7911], ["O", 0.4998, 0.4897, 0.9086], ["O", 0.9918, 0.8714, 0.7554], ["O", 0.0103, 0.4917, 0.9249], ["O", 0.7775, 0.0797, 0.4836], ["O", 0.6447, 0.3569, 0.8845], ["O", 0.2018, 0.1678, 0.7458], ["O", 0.1875, 0.7257, 0.497], ["O", 0.4307, 0.2888, 0.8942], ["O", 0.5976, 0.6055, 0.6041], ["O", 0.4235, 0.2646, 0.6393], ["Si", 0.9375, 0.2806, 0.6728], ["O", 0.2862, 0.7508, 0.6863], ["O", 0.0212, 0.0394, 0.6212], ["O", 0.3805, 0.6568, 0.898], ["O", 0.642, 0.0269, 0.5611], ["O", 0.5211, 0.285, 0.7034], ["O", 0.9279, 0.1904, 0.8418], ["Si", 0.8029, 0.3273, 0.5331], ["O", 0.009, 0.0754, 0.7354], ["O", 0.4222, 0.9006, 0.9123], ["O", 0.6988, 0.1881, 0.7302], ["Si", 0.8233, 0.9624, 0.4958], ["O", 0.8446, 0.4935, 0.7583], ["Si", 0.5985, 0.7266, 0.6231], ["O", 0.4122, 0.6645, 0.5435], ["Si", 0.7189, 0.1052, 0.9447], ["Si", 0.2957, 0.1048, 0.5767], ["Si", 0.5142, 0.384, 0.8815], ["O", 0.0736, 0.352, 0.563], ["Si", 0.3025, 0.4508, 0.7369], ["O", 0.4086, 0.4453, 0.7654], ["Si", 0.488, 0.0103, 0.7722], ["O", 0.3371, 0.4566, 0.5284], ["O", 0.9504, 0.5717, 0.82], ["Si", 0.5563, 0.7551, 0.7664], ["O", 0.5296, 0.845, 0.5362], ["O", 0.2328, 0.0275, 0.6086], ["Si", 0.1376, 0.007, 0.6411], ["O", 0.8016, 0.7636, 0.6825], ["O", 0.6743, 0.399, 0.7341], ["O", 0.7036, 0.2348, 0.9409], ["O", 0.966, 0.9054, 0.9523], ["O", 0.5217, 0.8818, 0.7714], ["O", 0.7493, 0.0584, 0.8421]]}, "definitions": "The barrier for holes is the channel's valence edge less the insulator's, and that for electrons is the insulator's conduction edge less the channel's. By our own rule, the glass's valence edge passes over one filled level for every 20 anions, which in oxides usually puts it 0.2 to 0.7 eV under the highest, and with nitrogen can put it further. Its conduction edge passes over up to as many empty levels that are spread over fewer than ten atoms.", "run_times": ["r²SCAN and HSE06 on the channel's crystal in our DFT code (8 atoms): 64 s on 16 vCPUs (AMD EPYC).", "melt, quench and vibrations of the glass with PET-MAD, 6 runs (117 atoms): 2,438 to 2,602 s each on 4 vCPUs (AMD EPYC).", "r²SCAN relaxation of the glass in our DFT code, 6 runs (117 atoms): 114 to 294 s each on 16 vCPUs (AMD EPYC, Intel Xeon).", "levels of the glass in our DFT code, once with HSE06 and twice with dielectric-dependent PBE0, 6 runs (117 atoms): 205 to 374 s each on 16 vCPUs (AMD EPYC, Intel Xeon).", "melt and quench of the insulator on the channel with PET-MAD, 10 runs (274 atoms): 615 to 1,414 s each on 16 vCPUs (AMD EPYC, Intel Xeon).", "r²SCAN relaxation of the stack in our DFT code, 10 runs (274 atoms): 260 to 654 s each on 16 vCPUs (AMD EPYC, Intel Xeon)."]}